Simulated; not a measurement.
{"formula": "Sc7Mg", "space_group": "I4mm", "property": "plasma frequency and Fermi velocity", "method": {"name": "r²SCAN", "program": "The DFT code and BoltzTraP2 26.3.1", "known_error": "In our tests on 28 metals, its plasma frequencies missed the measured ones by 13% in the median and were mostly too high, most of all in the magnets Fe and FeSn, at 1.7 and 2.6 times the measured."}, "notes": ["BoltzTraP2 interpolated the bands from 144 irreducible k-points. The sums over the Fermi surface are at 300 K, without spin–orbit coupling. The plasma frequency is Drude's, unscreened. All electrons are taken to have one mean free path λ, which isn't calculated. Correlations that make electrons heavier are left out.", "These are the figures of the magnetic order that is given, and can change much with that order.", "The remaining notes are on the crystal's structure and ground state.", "r²SCAN can give a metal moments that are too large, or that the real one lacks, and can choose the wrong order."], "caution": "The crystal's structure or ground state is in some doubt; see the notes after the results.", "structure": {"cell": {"a": 6.757, "c": 8.735}, "sites": [["Sc", "2a", 0, 0, 0], ["Sc", "4b", 0, 0.5, 0.0004], ["Sc", "8c", 0.2472, 0.2472, 0.2549], ["Mg", "2a", 0, 0, 0.5046]], "relaxed_in": "r²SCAN", "starting_structure": "a calculated one from the Alexandria database"}, "values": {"plasma_frequency_eV": 1.72, "rms_fermi_velocity_1e5_m_per_s": 1.74, "resistivity_times_mean_free_path_1e-16_ohm_m2": 31.7, "lowest_plasma_frequency_eV": 1.55, "highest_plasma_frequency_eV": 1.8, "resistivity_times_mean_free_path_along_best_axis_1e-16_ohm_m2": 29.2, "resistivity_times_mean_free_path_along_worst_axis_1e-16_ohm_m2": 38.4}, "ground_state": {"method": "r²SCAN", "program": "dft", "energy_above_hull_meV_per_atom": 79, "magnetic_order": "antiferromagnetic"}, "notes_on_the_results": {"notes": ["The plasma frequency is 1.80 eV in the ab plane and 1.55 along c, with a root mean square of 1.72. On their own k-mesh, these sums have 0.93 states per eV and atom at the Fermi level.", "The resistivity times λ is 29.2 × 10⁻¹⁶ Ω m² in the ab plane and 38.4 along c, with a harmonic mean of 31.7.", "The remaining notes are on the crystal's structure and ground state.", "The crystal's structure is within 0.1 Å of space group I4/mmm.", "The crystal's relaxation began in space group Fm-3m with 8 atoms in the primitive cell, and didn't keep that symmetry.", "Against the structure on which the magnetic orders were first compared, the lowest one's relaxation strains the crystal by up to 6.2%."]}, "run_times": {"this_property": ["r²SCAN single point with band energies, 5 runs (16 atoms, 216 k-points, spin-polarised): from 57 s (bands at 30 k-points) to 2.6 min (bands at 320 k-points) on 16 vCPUs (AMD EPYC), summing to 9.2 min.", "BoltzTraP2, band interpolation and Boltzmann transport, 3 runs (16 atoms): from 3 s (30 bands, 30 irreducible k-points) to 4 s (32 bands, 144 irreducible k-points) on 4 vCPUs (Intel Xeon), summing to 11 s.", "Together these used 2.5 vCPU-hours."]}}